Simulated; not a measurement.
{"formula": "ZnMn3O6", "space_group": "P2_1/c", "property": "altermagnetism and spin splitting", "method": {"name": "r²SCAN+U (U = 1.7 eV on Mn)", "program": "dft", "known_error": "Its classing of a given order agreed with a second analysis for all 137 antiferromagnets in our tests, so it is as sure as the calculated order and structure."}, "notes": ["The remaining notes are on the crystal's structure and ground state.", "In our tests on oxides, the gap in r²SCAN with a U missed measured ones by 0.5 eV on average, and was about as often too wide as too narrow.", "r²SCAN+U can choose the wrong magnetic order, or give one to a crystal that really has none."], "caution": "The crystal's structure or ground state is in some doubt; see the notes after the results.", "structure": {"cell": {"a": 4.879, "b": 5.068, "c": 9.366, "beta": 119.34}, "sites": [["Zn", "2a", 0, 0, 0], ["Mn", "2d", 0.5, 0, 0.5], ["Mn", "4e", 0.2154, 0.047, 0.7044], ["O", "4e", 0.1429, 0.1399, 0.3023], ["O", "4e", 0.2256, 0.6868, 0.0449], ["O", "4e", 0.4339, 0.2703, 0.6237]], "relaxed_in": "r²SCAN+U (U = 1.7 eV on Mn)", "starting_structure": "a calculated one from the Alexandria database"}, "values": {"is_altermagnet": false, "largest_spin_moment_within_a_sphere_μB": 3.35, "best_other_order_less_best_altermagnet_meV_per_magnetic_atom": -13}, "ground_state": {"method": "r²SCAN+U", "program": "dft", "energy_above_hull_meV_per_atom": 90, "magnetic_order": "antiferromagnetic"}, "notes_on_the_results": {"notes": ["In the calculated order, spins are opposed in all of the Mn1–Mn2 pairs at 2.87 Å and in none at 3.06 Å. An element's sites are numbered as they come in the structure. The real crystal's pattern can be another.", "It isn't an altermagnet, since a translation takes one spin's atoms to the other's, which makes the two spins' bands the same at every k-point. Of the orders that were searched, the best altermagnet lies 13 meV per Mn higher. That compares the best order of each sort on the structure and k-points of the search's rougher runs, and so leaves out what each gains by relaxing.", "The remaining notes are on the crystal's structure and ground state.", "The crystal's relaxation moved far from the starting structure."]}}